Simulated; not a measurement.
{"formula": "NaLiCuF4", "space_group": "Imma", "property": "altermagnetism and spin splitting", "method": {"name": "r²SCAN+U (U = 3 eV on Cu)", "program": "dft", "known_error": "Its classing of a given order agreed with a second analysis for all 137 antiferromagnets in our tests, so it is as sure as the calculated order and structure."}, "notes": ["These values belong to the calculated collinear order, which may well not be the real one, and another order would have others.", "The remaining notes are on the crystal's structure and ground state.", "In our tests on five chlorides and bromides, the gap in r²SCAN with a U was up to 1.5 eV too narrow. We have tested no fluoride, whose gap may be several eV too narrow.", "r²SCAN+U can choose the wrong magnetic order, or give one to a crystal that really has none."], "caution": "Some of these results are doubtful; see the notes after them.", "values": {"is_altermagnet": false, "largest_spin_moment_within_a_sphere_μB": 0.8, "best_other_order_less_best_altermagnet_meV_per_magnetic_atom": -0.3}, "structure": {"cell": {"a": 6.756, "b": 6.642, "c": 6.978}, "sites": [["Na", "4e", 0, 0.25, 0.6063], ["Li", "4c", 0.25, 0.25, 0.25], ["Cu", "4a", 0, 0, 0], ["F", "8h", 0, 0.052, 0.2654], ["F", "8i", 0.1927, 0.25, 0.9804]], "relaxed_in": "r²SCAN+U (U = 3 eV on Cu)", "starting_structure": "a calculated one from the Alexandria database"}, "ground_state": {"method": "r²SCAN+U", "program": "dft", "energy_above_hull_meV_per_atom": 43, "magnetic_order": "antiferromagnetic", "kind_of_order_is_decided_in_this_method": false}, "notes_on_the_results": {"notes": ["In the calculated order, spins are opposed in all of the Cu–Cu pairs at 3.32 Å. The real crystal's pattern can be another.", "It isn't an altermagnet, since a translation takes one spin's atoms to the other's, which makes the two spins' bands the same at every k-point. Of the orders that were searched, the best altermagnet lies within 0.5 meV per Cu of it, which is too close to rank. That compares the best order of each sort on the structure and k-points of the search's rougher runs, and so leaves out what each gains by relaxing.", "The remaining notes are on the crystal's structure and ground state.", "The magnetic order is undecided, since the lowest states are too close to rank with confidence.", "The gap depends on the order: in r²SCAN+U and on the same k-points, another state, with a net moment of 1.0 μB per formula unit, has a gap that is 0.42 eV narrower."]}}